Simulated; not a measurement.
{"property": "capture of carriers at a defect's level", "host": "monoclinic HfO₂", "formula": "HfO2", "space_group": "P2_1/c", "defect": "Ca on a site of Hf next to W on a site of Hf", "symbol": "Ca_Hf–W_Hf", "level": "(+2/+1)", "method": "Every value is calculated by DFT, and not measured, in our plane-wave PAW DFT code. Each is under its method's name: the screened hybrid HSE06; DD-r²SCAN, which is r²SCAN with a share of 1/ε∞ = 0.22 of unscreened exact exchange; the middle-range hybrid HISS; or plain r²SCAN, whose gap is too narrow. The cell has 144 sites, on r²SCAN's lattice, with one mean-value k-point and smooth cutoffs centred on 510 eV (HSE06 and HISS) and 540 eV (DD-r²SCAN and r²SCAN). Each charge's start came from a search of many sites, shapes and spins in r²SCAN and HSE06, on an earlier build. HSE06 relaxed those starts. To find two states that a downhill path joins, one charge's structure is then given the other charge and relaxed. Each method relaxed both states at those spins, and followed each along the line through the minima, with closed shells kept unpolarised. Lower electronic states were searched for at both minima's structures, and not at the other points. The points take a looser SCF tolerance than the default, which moved a test's energy by under 0.2 meV. Where the carrier leaves its orbital on the defect, the difference of the two curves is extended as a straight line. Levels have Kumagai and Oba's correction (Phys. Rev. B 89, 195205), and count from that method's own band edges. The ions beyond the cell are added, as a second vibration that a point charge displaces, to the relaxation energies, Huang–Rhys factors, light, barriers and cross-sections. Cross-sections follow Alkauskas, Yan and Van de Walle (Phys. Rev. B 90, 075202), on each method's anharmonic curves. All take HSE06's electron–phonon coupling with the bands within 26 meV of the edge, uncorrected for the cell's charge, and a point charge's Sommerfeld factor at HSE06's harmonic mean mass. That analysis is by our own code. There is no spin–orbit coupling, dispersion term, vibrational entropy or narrowing of the gap by vibrations.", "lab_check": {"result": "This kind missed most of the marks that were set before it was compared with measurements. Only its levels passed. The figures are HSE06's, mostly for Si, Ge and GaN, and no gate oxide or silicon nitride was checked.", "levels": "Passed in HSE06 and DD-r²SCAN, and missed in the other two. 55 of 57 were found, and missed by 0.13 eV on average (10% of the gap), and by up to 0.67. DD-r²SCAN's missed by 0.13, HISS's by 0.18 and r²SCAN's by 0.28. Differences within a host missed by 0.14 eV, which is 90% of their mean size, though those over 0.2 eV had the right sign in 93% of pairs. The only three in oxides (Ga₂O₃ and ZnO) were all about 0.4 eV too shallow (34 to 71% of their depth). HSE06's gaps of GaN and AlN are 8% too narrow, and the other hybrids' 5 to 16% too wide. Oxides' gaps may be further off.", "relaxation_energies": "Missed. 20 were too large by 0.17 eV on average (53% of the measured mean), as an offset and not a factor, and the other hybrids' were larger still. In GaN about 0.07 eV of that comes from how the measured ones are defined. Changes within a host were good to 28%, and those over 0.1 eV had the right sign in 96% of pairs. Ten phonon energies were 37% too low, largely as they leave out the ions beyond the cell.", "light": "Missed. All 16 energies were too low, by 0.45 eV on average (17%; DD-r²SCAN's missed by 12% and HISS's by 11%) and by up to 1.3 in ZnO, though changes over 0.2 eV within a host all had the right sign. Ten widths in GaN were within 11% on average, but their order was unreliable.", "cross_sections": "Missed badly. 30 of 44 got a value. The 16 that release under three times their relaxation energy were off by a median factor of 10, and by up to 10⁵. The other 14 were off by a median factor of about 6,000, and by up to 10¹⁰ or more, nearly all too low, as were all 7 at attractive centres.", "barriers": "Missed. The cross-sections' own had a value for only 11, which missed by 0.02 eV on average, or as much as their size. Of the 16 classical barriers on the curves, 8 were under 0.1 eV, and the rest were 0.12 to 2.3 eV. So a high barrier or a small cross-section here doesn't show that the real capture is slow."}, "known_error": "A random sample, of 69 levels of 25 defects, was repeated in HSE06 in a cell about twice as large, at one k-point. In gaps over 2 eV the levels moved by 0.3% of the gap on average, the relaxation energies by 1.5% of their mean and the barriers by 5% of theirs. In narrower gaps those were 1.3%, 7% and 27%, the last mostly in a few cases. Cross-sections typically moved under twofold, but at worst by over 10⁵ (in Ge). By the later, fuller set of those repeats, about one in nine distances between the minima, and one in seven Huang–Rhys factors, moved by 10% or more. Searching 26 crossings in all coordinates changed their barriers by about 20% of their mean, and lowered 5 by over 0.1 eV. In a small cell, VASP's HSE06 repeated 172 sums of the two relaxation energies to 0.3% of their mean in the wider gaps, and to 0.5% in the narrower. In one more it ended in another electronic state, and was 55% higher. A barrier that rests on an extended curve is rough. Searching 61 defects again, with three times the random moves, found a lower state at 7 of their 183 stable charges (4%).", "definitions": "Q is the mass-weighted distance along the straight line from the higher charge's minimum (x = 0) to the lower's (x = 1). A charge's relaxation energy is its energy at the other's structure above its own minimum. Its phonon energy is from the cell's curvature along Q about that minimum, and its Huang–Rhys factor counts the phonons in its relaxation. A barrier on the curves is the least classical energy at which the two states meet, with the carrier at its band's edge. Tunnelling or a crossing off the line can make a real activation energy far lower, and a repulsive centre's field adds to it. Marcus's is (released − λ)²/4λ, for the mean relaxation energy λ, where the two are within twofold. A capture is inverted if it releases more than the final charge's relaxation energy. Light's energies are vertical ones, between the level and that band's edge. They're given where they lie in the gap and both charges keep the carrier on the defect, and don't show that it glows. A width is at half height, for a Gaussian. It takes one vibration along the line for all those in the cell, and so is narrower than they would give wherever soft and stiff ones both take part. A cross-section is for direct capture by many phonons alone, into one final structure, and is the coefficient over √(3kT/m), with the density-of-states mass. It leaves out capture through excited or hydrogen-like states, other vibrations, Auger capture and light, so a real one can be far larger. The carrier is taken to be in its band, though many oxides trap holes by themselves. A host's atom between the sites, with an empty site beside it, has sometimes just swung aside by about 1 Å, with its bonds whole. A small v is a vacancy.", "notes_with_values_in_HSE06_unless_they_name_another_method": ["In this host HSE06 traps a hole with no defect, about 0.11 eV from its band's edge. So a defect binds one only by as much as its level is deeper than that.", "Some of these results are doubtful; see the notes after them."], "band_gap_eV": {"HSE06": 5.72, "DD-r²SCAN": 6.58, "HISS": 6.58, "r²SCAN": 4.59}, "level_above_valence_band_eV": {"HSE06": 3.16, "DD-r²SCAN": 3.49, "HISS": 3.51, "r²SCAN": 2.56}, "distance_between_the_minima_u½Å": {"HSE06": 1.7, "DD-r²SCAN": 1.72, "HISS": 1.7, "r²SCAN": 1.66}, "longest_move_of_an_atom_Å": {"HSE06": 0.08, "DD-r²SCAN": 0.08, "HISS": 0.09, "r²SCAN": 0.07}, "part_of_each_relaxation_energy_from_ions_beyond_the_cell_eV": 0.28, "states": [{"charge": 2, "net_spin_μB": 0, "structure_in_HSE06": "One Ca lies on a 7-fold site of Hf, with 7 O at 2.18 to 2.38 Å. One W lies on a 7-fold site of Hf, with 7 O at 1.80 to 2.20 Å. Those two atoms are 3.46 Å apart. Of the host's other atoms, these have drawn together: O–O from 2.79 to 1.45 Å. Of the host's other atoms, these have drawn apart: O–Hf from 2.14 to 3.06 Å.", "relaxation_energy_eV": {"HSE06": 0.9, "DD-r²SCAN": 0.93, "HISS": 0.97, "r²SCAN": 0.83}, "phonon_energy_meV": {"HSE06": 43, "DD-r²SCAN": 44, "HISS": 46, "r²SCAN": 41}, "Huang_Rhys_factor": {"HSE06": 18.0, "DD-r²SCAN": 18.0, "HISS": 19.0, "r²SCAN": 17.0}}, {"charge": 1, "net_spin_μB": 1, "structure_in_HSE06": "One Ca lies on a 7-fold site of Hf, with 7 O at 2.19 to 2.38 Å. One W lies on a 7-fold site of Hf, with 7 O at 1.87 to 2.22 Å. Those two atoms are 3.48 Å apart. Of the host's other atoms, these have drawn together: O–O from 2.79 to 1.45 Å. Of the host's other atoms, these have drawn apart: O–Hf from 2.14 to 3.05 Å.", "relaxation_energy_eV": {"HSE06": 0.91, "DD-r²SCAN": 0.95, "HISS": 0.99, "r²SCAN": 0.83}, "phonon_energy_meV": {"HSE06": 42, "DD-r²SCAN": 43, "HISS": 45, "r²SCAN": 41}, "Huang_Rhys_factor": {"HSE06": 18.0, "DD-r²SCAN": 19.0, "HISS": 19.0, "r²SCAN": 17.0}}], "electron_capture": {"reaction": "Ca_Hf–W_Hf(+2) + e⁻ → Ca_Hf–W_Hf(+1)", "centre": "attractive", "energy_released_eV": {"HSE06": 2.56, "DD-r²SCAN": 3.09, "HISS": 3.06, "r²SCAN": 2.03}, "barrier_rests_on_an_extended_curve_in": "HSE06, DD-r²SCAN, HISS and r²SCAN", "Marcus's_barrier_eV": {"HSE06": 0.76, "DD-r²SCAN": 1.22, "HISS": 1.1, "r²SCAN": 0.44}, "emitted_light_eV": {"HSE06": 1.65, "DD-r²SCAN": 2.14, "HISS": 2.07, "r²SCAN": 1.2}, "its_width_at_0_K_eV": {"HSE06": 0.53, "DD-r²SCAN": 0.54, "HISS": 0.56, "r²SCAN": 0.49}, "absorbed_light_that_frees_the_carrier_eV": {"HSE06": 3.45, "DD-r²SCAN": 4.02, "HISS": 4.04, "r²SCAN": 2.85}, "doubts_on_the_cross_section": "An attractive centre often captures much faster through its hydrogen-like states.", "direct_multiphonon_cross_section_at_300_K_cm²": {"HSE06": 6.6e-20, "DD-r²SCAN": 2.9e-23, "HISS": 2.4e-22, "r²SCAN": 1.2e-17}, "its_range_among_the_hybrids_in_decades": 3.4, "in_HSE06": {"coupling_eV_per_u½Å": 0.029, "coupling_taken_at": "Ca_Hf–W_Hf(+1)", "Sommerfeld_factor_at_300_K": 21.0, "coefficient_at_300_K_cm³_per_s": 6.2e-13, "cross_section_cm²": {"150 K": 2.1e-20, "450 K": 3.8e-19}, "its_activation_energy_near_300_K_eV": 0.09}}, "hole_capture": {"reaction": "Ca_Hf–W_Hf(+1) + h⁺ → Ca_Hf–W_Hf(+2)", "centre": "repulsive", "energy_released_eV": {"HSE06": 3.16, "DD-r²SCAN": 3.49, "HISS": 3.51, "r²SCAN": 2.56}, "Marcus's_barrier_eV": {"HSE06": 1.41, "DD-r²SCAN": 1.74, "HISS": 1.62, "r²SCAN": 0.91}, "emitted_light_eV": {"HSE06": 2.27, "DD-r²SCAN": 2.56, "HISS": 2.54, "r²SCAN": 1.73}, "its_width_at_0_K_eV": {"HSE06": 0.52, "DD-r²SCAN": 0.53, "HISS": 0.54, "r²SCAN": 0.5}, "absorbed_light_that_frees_the_carrier_eV": {"HSE06": 4.07, "DD-r²SCAN": 4.44, "HISS": 4.51, "r²SCAN": 3.38}, "doubts_on_the_cross_section": "In HSE06 the capture releases over three times its relaxation energy, where one vibration gives far too little, and other routes usually take over.", "direct_multiphonon_cross_section_at_300_K_cm²": {"HSE06": "under 1e-24", "DD-r²SCAN": "under 1e-24", "HISS": "under 1e-24", "r²SCAN": "under 1e-24"}, "in_HSE06": {"coupling_eV_per_u½Å": 0.0053, "coupling_taken_at": "Ca_Hf–W_Hf(+2)", "Sommerfeld_factor_at_300_K": 0.0014}}, "agreement_between_methods": {"the_level_lies": {"in the gap's upper half": "HSE06, DD-r²SCAN, HISS and r²SCAN"}, "the_lower_barrier_on_the_curves_is": {"the electron's": "HSE06, DD-r²SCAN, HISS and r²SCAN"}, "the_electron's_capture_is": {"inverted": "HSE06, DD-r²SCAN, HISS and r²SCAN"}, "the_hole's_capture_is": {"inverted": "HSE06, DD-r²SCAN, HISS and r²SCAN"}, "range_of_λ_among_the_hybrids_as_percent_of_its_mean": 8}, "atoms_in_HSE06": {"orbital_that_takes_the_carrier": "By Löwdin's projections at x = 0.5 and one k-point, which can make like atoms differ, it has 66% on W1 (mostly d) and 8% on O1 (mostly p), and 1% on the half of the atoms that is furthest from the defect.", "bonds_and_near_distances_that_change_most_Å_from_+2_to_+1": ["Hf1–O1 2.266 → 2.145", "O3–W1 1.999 → 2.090", "O6–W1 2.056 → 2.134", "O1–W1 1.799 → 1.874", "O3–Hf2 2.328 → 2.256", "O1–Ca1 2.365 → 2.302"], "columns": "atom | place at x = 0, in Å from the defect's middle | move to x = 1, in Å | moments at x = 0 and 1, in μB | Bader charges likewise", "nearest_atoms": ["Ca1 | 0.20 -1.11 -1.31 | 0.00 0.01 0.01 | 0.00 0.01 | 1.61 1.60", "W1 | -0.20 1.11 1.31 | 0.02 0.00 0.04 | 0.00 0.76 | 3.22 2.87", "O1 | 0.98 -0.10 0.68 | 0.01 -0.07 -0.04 | 0.00 0.04 | -1.15 -1.24", "O2 | 1.34 2.25 1.62 | 0.05 0.04 0.02 | 0.00 0.03 | -1.26 -1.29", "O3 | -0.74 2.54 0.03 | -0.01 0.05 -0.05 | 0.00 0.02 | -1.32 -1.35", "O4 | -1.65 0.08 2.25 | -0.04 -0.01 0.05 | 0.00 0.02 | -1.31 -1.34", "O5 | 0.50 0.53 3.13 | 0.02 -0.02 0.02 | 0.00 0.01 | -1.29 -1.30", "O6 | -1.37 0.23 -0.13 | -0.02 -0.03 -0.03 | 0.00 0.02 | -1.33 -1.35", "O7 | 2.05 -2.17 -0.87 | 0.00 -0.01 -0.02 | 0.00 0.00 | -1.34 -1.34", "O8 | -1.22 2.63 2.51 | -0.02 0.03 0.01 | 0.00 0.01 | -1.37 -1.38", "O9 | -0.50 -2.59 -2.81 | 0.00 -0.01 0.00 | 0.00 0.00 | -1.40 -1.40", "O10 | 1.73 0.19 -2.43 | 0.00 0.00 -0.01 | 0.00 0.00 | -0.73 -0.73", "O11 | -0.96 -2.64 -0.04 | 0.00 -0.01 0.00 | 0.00 0.00 | -1.39 -1.39", "O12 | -0.95 0.14 -2.98 | 0.00 0.00 -0.01 | 0.00 0.00 | -1.40 -1.40", "Hf1 | 2.76 -1.48 0.89 | -0.06 0.03 -0.01 | 0.00 0.01 | 2.77 2.77", "Hf2 | 0.26 4.19 -1.27 | -0.01 -0.01 0.01 | 0.00 0.00 | 2.77 2.77"]}, "curves_in_HSE06": {"columns": "x | Q in u½Å | the cell's energy in eV above its own minimum, of Ca_Hf–W_Hf(+2) | of Ca_Hf–W_Hf(+1). Brackets mark a point that the curve leaves out, as one charge's electrons are changing their state there or before it, and a dash one that wasn't obtained.", "points": ["-1.93 | -3.29 | 2.613 | –", "-1.44 | -2.45 | 1.411 | –", "-0.96 | -1.63 | 0.609 | (2.415)", "-0.47 | -0.80 | 0.145 | 1.369", "0.00 | 0.00 | 0.000 | 0.627", "0.25 | 0.42 | 0.039 | 0.351", "0.50 | 0.85 | 0.156 | 0.155", "0.75 | 1.27 | 0.348 | 0.039", "1.00 | 1.70 | 0.613 | 0.000", "1.48 | 2.51 | 1.314 | 0.139", "1.99 | 3.38 | 2.359 | 0.599", "2.51 | 4.27 | 3.725 | 1.401", "3.06 | 5.21 | 5.473 | 2.604"]}, "host_crystal": {"primitive_cell_Å": ["5.1136 0.0000 -0.0068", "0.0000 5.1816 0.0000", "-0.8647 0.0000 5.2237"], "supercell_matrix": [[-1, 2, -1], [1, 2, 1], [2, -1, -1]], "nearest_image_Å": 12.4, "means_over_directions_in_r²SCAN": {"optical_permittivity": 4.55, "static_permittivity": 17.6, "mean_longitudinal_optical_phonon_meV": 83}, "masses_of_one_band_and_valley_in_HSE06": {"electron": {"density_of_states": 1.6, "harmonic_mean": 1.3}, "hole": {"density_of_states": 3.1, "harmonic_mean": 2.7}}}, "notes_on_the_results": {"notes_with_values_in_HSE06_unless_they_name_another_method": ["This Ca_Hf–W_Hf(+1) lies 2.18 eV above the lowest that was found at that charge, and so is metastable. The level between the two charges' lowest states is at 0.98 eV from the valence band's edge.", "Ca_Hf–W_Hf(+1) is never the lowest charge (a negative U), by at least 0.22 eV: +2 and 0 are equal at 0.76 eV from the valence band's edge."]}, "run_times": ["HSE06 relaxation and search for lower electronic states in our DFT code, 4 runs (144 atoms): 29 to 93 s each on one H100.", "HSE06 in our DFT code: both charges' relaxations, the points of both curves, and the searches for lower electronic states (144 atoms): 268 s on one H100.", "HSE06 relaxation of the perfect supercell, and band edges in the primitive cell, in our DFT code (144 atoms): 19 s on one H200.", "HSE06 electron–phonon couplings with the band edges in our DFT code (144 atoms): 188 s on one H100.", "DD-r²SCAN in our DFT code: both charges' relaxations, the points of both curves, and the searches for lower electronic states (144 atoms): 341 s on one H100.", "DD-r²SCAN relaxation of the perfect supercell, and band edges in the primitive cell, in our DFT code (144 atoms): 17 s on one H200.", "HISS in our DFT code: both charges' relaxations, the points of both curves, and the searches for lower electronic states (144 atoms): 378 s on one H100.", "HISS relaxation of the perfect supercell, and band edges in the primitive cell, in our DFT code (144 atoms): 49 s on one H200.", "r²SCAN in our DFT code: both charges' relaxations, the points of both curves, and the searches for lower electronic states (144 atoms): 1,630 s on 32 vCPUs (AMD EPYC 9755).", "r²SCAN relaxation of the perfect supercell, and band edges in the primitive cell, in our DFT code (144 atoms): 20 s on 32 vCPUs (AMD EPYC)."]}